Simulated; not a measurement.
{"formula": "Be2Sn2As3P", "space_group": "C2", "property": "relaxed structure and formation energy", "method": {"name": "r²SCAN", "program": "dft", "known_error": "On compounds other than oxides and halides in our tests, it missed measured formation enthalpies by 0.06 eV per atom and volumes by 1.6% on average. Its competing phases and elements may have used any of our builds. Put on one zero, their energies agreed within 0.13 meV per atom in nine of ten, but about one magnetic run in fifty ended in another state."}, "notes": ["A learned potential took the relaxation's first steps, and DFT finished it. No distortion of lower symmetry was looked for, except any that an order of spins or orbitals brings, so the crystal may be unstable against one.", "The values with spin–orbit coupling rest on a further run, with no atom moved. All the others leave it out.", "The hull is built from a list of measured and predicted phases of these elements, in the same method. Most of those were relaxed by a learned potential and then loosely by DFT, which in a few left the potential's cell as it was.", "A label such as As1 counts that element's sites, in the structure's order.", "Our list of phases has no other structure of this formula, so none was compared."], "values": {"formation_energy_eV_per_atom": -0.26, "energy_above_hull_meV_per_atom": 3, "cohesive_energy_eV_per_atom": 3.52, "band_gap_eV": 0.99, "gap_is_direct": false, "least_direct_gap_eV": 1.2, "density_g_per_cm3": 4.91, "volume_Å3_per_atom": 21.62, "magnetic_order": "none", "formation_energy_with_spin_orbit_eV_per_atom": -0.259, "band_gap_with_spin_orbit_eV": 0.9, "least_direct_gap_with_spin_orbit_eV": 1.12, "dimensions_of_bonding": 3, "is_polar": true, "nearest_neighbours_Å": {"Be–P": 2.19, "Be–As": 2.28, "Sn–P": 2.54}, "neighbours": {"Be": "1 P at 2.19 Å and 3 As (2 at 2.28 and 1 at 2.29 Å) [BePAs₃ tetrahedron, angles 102 to 115°]", "Sn": "1 P at 2.54 Å and 3 As (2 at 2.61 and 1 at 2.62 Å) [SnPAs₃ tetrahedron, angles 106 to 115°]", "As1": "2 Be at 2.29 Å (120° apart) and 2 Sn at 2.62 Å", "As2": "2 Be at 2.28 Å (123° apart) and 2 Sn at 2.61 Å", "P": "2 Be at 2.19 Å (121° apart) and 2 Sn at 2.54 Å"}, "shortest_distances_of_other_pairs_Å": {"Be–Be": 3.81, "Be–Sn": 3.83, "Sn–Sn": 3.9}, "lowest_mixture_of_other_formulas": [{"formula": "BeSnAs2", "space_group": "I-42d", "share_of_atoms": 0.75, "formation_energy_eV_per_atom": -0.252, "structure_is_from": "the Materials Project"}, {"formula": "BeP2", "space_group": "C2/c", "share_of_atoms": 0.188, "formation_energy_eV_per_atom": -0.401, "structure_is_from": "the Materials Project"}, {"formula": "Sn", "share_of_atoms": 0.062}], "energy_above_that_mixture_meV_per_atom": 3}, "structure": {"cell": {"a": 12.473, "b": 5.562, "c": 5.561, "beta": 116.28}, "sites": [["Be", "4c", 0.1214, 0, 0.3804], ["Sn", "4c", 0.1241, 0.4876, 0.87], ["As", "2a", 0, 0.7955, 0], ["As", "4c", 0.2499, 0.7439, 0.6952], ["P", "2b", 0, 0.1954, 0.5]], "relaxed_in": "r²SCAN", "before_relaxation": {"source": "a calculated one from the Open Quantum Materials Database", "space_group": "C2", "cell": {"a": 12.565, "b": 5.596, "c": 5.598, "beta": 116.21}, "sites": [["Be", "4c", 0.1213, 0, 0.3808], ["Sn", "4c", 0.1238, 0.4861, 0.8687], ["As", "2a", 0, 0.7978, 0], ["As", "4c", 0.2499, 0.7435, 0.6917], ["P", "2b", 0, 0.1905, 0.5]]}}, "notes_on_the_results": {"notes": ["Through its 3 As and 1 P, Be shares corners with 4 Be (Be–P/As–Be 120 to 123°) and 8 Sn. Through its 3 As and 1 P, Sn shares corners with 8 Be and 4 Sn (Sn–P/As–Sn 98 to 100°).", "The formation energy is relative to hcp Be, grey Sn, black As (not its usual form) and black P (measured enthalpies usually start from red P or else from white P, which lies higher).", "No moments survive from a start with parallel spins.", "The band gap is indirect, from Γ to a point near k = (0.75, 0, 0). The least direct gap lies at a point near k = (0.08, 0, 0). Here k is in the reciprocal axes of the conventional cell.", "At its size, the gap in r²SCAN is typically 20 to 40% too narrow, by our tests, and can be under half the real one."]}, "run_times": {"relaxation_and_ground_state": ["The learned potential PET-MAD, first guess at the structure, which DFT may not use (8 atoms): 11 s on 4 vCPUs (AMD EPYC).", "r²SCAN single point, 3 runs (8 atoms): from 5 s (75 k-points) to 33 s (48 k-points, spin-polarised) on 4 vCPUs, summing to 52 s.", "r²SCAN relaxation (8 atoms, 48 k-points, 5 steps): 18 s on 4 vCPUs (Intel Xeon Platinum 8375C).", "r²SCAN single point with band energies, 4 runs (8 atoms, 128 k-points): from 10 s (bands at 16 k-points) to 21 s (bands at 197 k-points) on 4 vCPUs, summing to 63 s.", "r²SCAN+SOC single point with band energies (8 atoms, 75 k-points, bands at 13 k-points): 30 s on 4 vCPUs (Intel Xeon 6975P-C).", "Together these used 12 vCPU-minutes."]}}